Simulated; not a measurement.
{"formula": "BaZrO3", "space_group": "I4/mcm", "property": "orbital make-up of the electronic states", "method": {"name": "r²SCAN, with Löwdin's projections of the states", "program": "our DFT code", "known_error": "In our tests on 61 crystals, our DFT code and VASP agreed within 0.05 eV on a centre and 1 point on a share nine times in ten, but another choice of orbitals often changes a share by 10 to 60% of itself, and typically moves a centre by 0.1 eV, or by 0.3 for an early metal's d and 0.7 for a metal's p."}, "notes": ["Our DFT code projects the states on free atoms' orbitals, made orthogonal by Löwdin's method, and our own script averages over energy, so counts and shares are approximate.", "A shell's centre is the mean energy of the middle 80% of its filled states, over all its element's atoms, and its marks are the means around their 10% and 90% points. Its count includes its share of the bonds, so a formally empty shell has one too.", "What a shell has below the lowest energy that is counted, as in the 2s bands of N, O and F, is left out, so its count can be short.", "Energies are from the valence-band top, and states are counted down to −12 eV, or −17 for Ba 5p. A shell may have gaps between its marks, so its centre is a mean and needn't be a level. Weight in a distant band can pull a mark far out, and the centre too.", "The shares of the highest filled and the lowest empty state are means over any states that are degenerate with them. Those within 0.3 eV can differ, since a flatter band nearby can outweigh that state.", "The rest of the states lies in shells that aren't named, such as most elements' outer s, or in no orbital, as between the atoms. Most metals' empty p shells aren't projected on, so their neighbours' counts and shares take in part of that weight.", "The empty d shell of Ba is projected on for the shares, and not for the counts.", "The d shell of Ba is wide enough to take in part of the neighbours' states, so its weight in the filled states can be too high.", "These states are calculated without spin–orbit coupling, which would split Ba 5p.", "The remaining notes are on the crystal's structure and ground state.", "The gap in r²SCAN is typically 20 to 30% too narrow, by our tests."], "structure": {"cell": {"a": 5.945, "c": 8.412}, "sites": [["Ba", "4b", 0, 0.5, 0.25], ["Zr", "4c", 0, 0, 0], ["O", "4a", 0, 0, 0.25], ["O", "8h", 0.2428, 0.7428, 0]], "relaxed_in": "r²SCAN", "starting_structure": "a calculated one from the Materials Project"}, "values": {"filled_shells": {"Ba 5p": {"electrons_per_atom": 5.9, "centre_eV": -10.62, "lower_mark_eV": -10.8, "upper_mark_eV": -9.8}, "Zr 4d": {"electrons_per_atom": 1.8, "centre_eV": -2.7, "lower_mark_eV": -4.2, "upper_mark_eV": -1.6}, "O 2p": {"electrons_per_atom": 5.1, "centre_eV": -1.65, "lower_mark_eV": -3.3, "upper_mark_eV": -0.4}}, "shares_within_0.3_eV_of_the_valence_band_top_percent": {"O 2p": 97, "Ba 5d": 2, "the rest": 1}, "shares_within_0.3_eV_of_the_conduction_band_bottom_percent": {"Zr 4d": 86, "Ba 5d": 11, "O 2p": 2, "the rest": 1}, "shares_of_the_highest_filled_state_percent": {"O 2p": 99, "the rest": 1}, "shares_of_the_lowest_empty_state_percent": {"Zr 4d": 86, "Ba 5d": 14}}, "ground_state": {"method": "r²SCAN", "program": "our DFT code", "energy_above_hull_meV_per_atom": 0, "magnetic_order": "none"}, "notes_on_the_results": {"notes": ["The highest energy at which Ba 5p holds most of the states is −10.40 eV, and the next band begins 6.60 eV above that."]}, "run_times": {"this_property": ["Our DFT code, r²SCAN single point with density of states, 2 runs (10 atoms, 6×6×6 k-mesh, 13×13×13 k-mesh for the density of states): 11 to 12 s each on 16 vCPUs (AMD EPYC).", "Of these, the runs added for the analysis of the shells used 2.9 vCPU-minutes.", "Of these, the runs added for the analysis of the band edges used 3.2 vCPU-minutes."]}}